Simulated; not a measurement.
{"formula": "SrGdCuTe3", "space_group": "Cmcm", "property": "relaxed structure and formation energy", "method": {"name": "r²SCAN+rVV10", "program": "dft"}, "notes": ["A learned potential took the relaxation's first steps, and DFT finished it. No distortion of lower symmetry was looked for, except any that an order of spins or orbitals brings, so the crystal may be unstable against one.", "The values with spin–orbit coupling rest on a further run, with no atom moved and the spins started along c. All the others leave it out.", "The hull is built from a list of measured and predicted phases of these elements, in the same method. Most of those were relaxed by a learned potential and then loosely by DFT, which in a few left the potential's cell as it was.", "In our tests the cohesive energies of 22 transition metals missed by 0.4 eV per atom on average, and a compound carries its elements' errors in proportion.", "A label such as Te1 counts that element's sites, in the structure's order.", "Without spin–orbit coupling, a narrow gap in r²SCAN+rVV10 of a compound of Sb, Te, Hg or Tl can be too wide as well as too narrow.", "With spin–orbit coupling a gap in r²SCAN+rVV10 is usually too narrow, so it needn't be nearer the real one than the gap without.", "r²SCAN+rVV10 can choose the wrong magnetic order, or give one to a crystal that really has none."], "caution": "Some of these results are doubtful; see the notes after them.", "structure": {"cell": {"a": 4.342, "b": 14.437, "c": 11.381}, "sites": [["Sr", "4c", 0, 0.2465, 0.25], ["Gd", "4a", 0, 0, 0], ["Cu", "4c", 0, 0.5293, 0.25], ["Te", "4c", 0, 0.9213, 0.25], ["Te", "8f", 0, 0.3582, 0.5681]], "relaxed_in": "r²SCAN+rVV10", "before_relaxation": {"source": "a calculated one from the Alexandria database", "space_group": "Cmcm", "cell": {"a": 4.375, "b": 14.591, "c": 11.491}, "sites": [["Sr", "4c", 0, 0.2452, 0.25], ["Gd", "4a", 0, 0, 0], ["Cu", "4c", 0, 0.5288, 0.25], ["Te", "4c", 0, 0.9209, 0.25], ["Te", "8f", 0, 0.3587, 0.5683]]}}, "values": {"formation_energy_eV_per_atom": -1.403, "energy_above_hull_meV_per_atom": 0, "cohesive_energy_eV_per_atom": 4.38, "band_gap_eV": 0.86, "gap_is_direct": false, "least_direct_gap_eV": 1.12, "density_g_per_cm3": 6.43, "volume_Å3_per_atom": 29.73, "magnetic_order": "antiferromagnetic", "kind_of_order_is_decided_in_this_method": false, "net_moment_μB_per_formula_unit": 0.0, "formation_energy_with_spin_orbit_eV_per_atom": -1.395, "band_gap_with_spin_orbit_eV": 0.63, "dimensions_of_bonding": 3, "is_polar": false, "nearest_neighbours_Å": {"Cu–Te": 2.63, "Gd–Te": 3.06, "Sr–Te": 3.33}, "neighbours": {"Sr": "8 Te (2 at 3.33, 4 at 3.36 and 2 at 3.96 Å) and 2 Cu at 3.81 Å [1 more Te at 4.69 Å]", "Gd": "6 Te (2 at 3.06 and 4 at 3.08 Å) [GdTe₆ octahedron]", "Cu": "4 Te (2 at 2.63 and 2 at 2.67 Å) [CuTe₄ tetrahedron, angles 104 to 111°]", "Te1": "2 Cu at 2.67 Å (109° apart), 2 Gd at 3.06 Å and 2 Sr at 3.33 Å", "Te2": "1 Cu at 2.63 Å, 2 Gd at 3.08 Å and 3 Sr (2 at 3.36 and 1 at 3.96 Å)"}, "shortest_distances_of_other_pairs_Å": {"Gd–Cu": 3.6}, "lowest_mixture_of_other_formulas": [{"formula": "Gd2Te3", "space_group": "Pnma", "share_of_atoms": 0.417, "formation_energy_eV_per_atom": -1.648, "structure_is_from": "the Materials Project"}, {"formula": "SrTe", "space_group": "Fm-3m", "share_of_atoms": 0.333, "formation_energy_eV_per_atom": -2.04, "structure_is_from": "the Materials Project"}, {"formula": "Cu7Te4", "space_group": "P-3m1", "share_of_atoms": 0.229, "formation_energy_eV_per_atom": -0.071, "structure_is_from": "OQMD"}, {"formula": "Cu", "share_of_atoms": 0.021}], "energy_above_that_mixture_meV_per_atom": -21}, "notes_on_the_results": {"notes": ["The lowest orders that were compared lie within 1 meV per magnetic atom of each other, so in this method the crystal would order only below about 10 K, if at all, unless other pairs of spins couple more strongly.", "Through its 8 Te, Sr shares faces with 2 Sr, edges with 4 Sr, 6 Gd and 3 Cu, and corners with 4 Gd and 4 Cu. Through its 6 Te, Gd shares edges with 6 Sr, 2 Gd and 4 Cu, and corners with 4 Sr and 2 Gd (Gd–Te–Gd 136°). Through its 4 Te, Cu shares edges with 3 Sr and 4 Gd, and corners with 4 Sr and 2 Cu (Cu–Te–Cu 109°).", "The formation energy is relative to fcc Sr (ferromagnetic in r²SCAN+rVV10, unlike the real metal; the moments lower that metal by about 8 meV per Sr atom), ferromagnetic hcp Gd, fcc Cu and trigonal Te.", "Another structure of this formula, one from OQMD in space group Pnma, lies 1 meV per atom below the crystal, which counts as a tie, and has nearly the same volume.", "The magnetic order is undecided, since the lowest states are too close to rank with confidence.", "The gap depends on the order: in r²SCAN+rVV10 and on the same k-points, another state, with a net moment of 7.0 μB per formula unit, has a gap that is 0.24 eV narrower.", "The band gap is indirect, from Γ to the zone-boundary point k = (0, 1, 0). The least direct gap lies at the zone-boundary point k = (0, 1, 0). Here k is in the reciprocal axes of the conventional cell."], "on_the_method": {"known_error": "On compounds with a large volume per atom in our tests, it missed measured formation enthalpies by 0.06 eV per atom and volumes by 1.7% on average. Its competing phases and elements may have used any of our builds. Put on one zero, their energies agreed within 0.13 meV per atom in nine of ten, but about one magnetic run in fifty ended in another state."}}, "run_times": {"relaxation_and_ground_state": ["The learned potential PET-OMat, first guess at the structure, which DFT may not use (12 atoms): 8 s on 4 vCPUs (Intel Xeon).", "r²SCAN+rVV10 single point, 3 runs (12 atoms, spin-polarised): from 27 s (48 k-points, light settings) to 32 s (24 k-points) on 4 vCPUs (Intel Xeon), summing to 88 s.", "r²SCAN+rVV10 single point, 11 runs (spin-polarised): from 6 s (12 atoms, 48 k-points, light settings) to 24 s (24 atoms, 24 k-points, light settings) on 16 vCPUs (AMD EPYC), summing to 3.1 min.", "r²SCAN+rVV10 relaxation (12 atoms, 81 k-points, spin-polarised, 4 steps): 15 s on 16 vCPUs (AMD EPYC).", "r²SCAN+rVV10 single point with band energies, 6 runs (12 atoms, spin-polarised): from 12 s (48 k-points, bands at 10 k-points) to 39 s (120 k-points, bands at 96 k-points) on 16 vCPUs, summing to 2.5 min.", "r²SCAN+rVV10+SOC single point with band energies, 2 runs (12 atoms, 48 k-points): 44 s (with a search for the band edges over many further k-points) and 54 s (bands at 10 k-points) on 16 vCPUs.", "Together these used 2.1 vCPU-hours."]}}